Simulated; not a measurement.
{"material": "amorphous Zn₅₃Sn₄₇ oxide", "nominal_atomic_percent": {"O": 59.51, "Sn": 19.03, "Zn": 21.46}, "how_its_cells_were_made": "The learned potential PET-MAD-S 1.6 cooled 6 melts of about 100 atoms (starting temperature 3300 to 3800 K) at 74 to 84 K/ps, with its pressure corrected to DFT's, to 45% of their starting temperature, and then to 300 K in a few ps. VASP, in r²SCAN+rVV10 without spin, then relaxed each glass's atoms and volume at 0 K. Springs kept the hot anions from pairing. So fast a quench leaves more disorder than a real glass has, and the composition may really crystallise or unmix.", "cell": "Number 2 of 6. One cell's values scatter about the glass's.", "atoms_in_the_cell": {"O": 60, "Sn": 19, "Zn": 22}, "structure": {"method": "A learned potential's quench, last relaxed in r²SCAN+rVV10 by our DFT code.", "cubic_cell_side_angstrom": 10.79, "positions_angstrom": {"O": [[9.85, 6.75, 1.92], [0.18, 6.05, 4.38], [9.48, 0.97, 9.81], [1.08, 5.68, 10.62], [7.68, 3.36, 9.71], [8.27, 6.1, 4.14], [2.85, 6.15, 5.46], [4.65, 2.48, 8.91], [5.29, 10.79, 6.23], [10.5, 10.0, 8.16], [4.57, 1.2, 0.46], [1.41, 0.55, 6.03], [3.95, 2.23, 5.37], [4.93, 5.13, 7.2], [8.51, 4.07, 1.68], [9.1, 1.12, 6.67], [2.29, 1.11, 3.07], [3.09, 9.3, 4.84], [9.1, 7.29, 7.55], [0.07, 3.49, 8.47], [2.46, 3.47, 10.5], [7.02, 8.68, 4.4], [4.66, 7.86, 7.1], [8.56, 9.22, 9.76], [1.46, 8.67, 6.99], [9.76, 9.09, 5.23], [0.61, 5.86, 7.55], [2.49, 3.65, 7.35], [0.84, 8.4, 10.09], [6.65, 6.58, 1.35], [9.05, 5.92, 10.01], [8.79, 3.49, 4.23], [10.15, 10.11, 1.06], [0.53, 4.0, 2.39], [6.73, 0.58, 9.01], [8.85, 4.37, 6.69], [4.85, 7.47, 3.83], [5.67, 8.49, 9.48], [6.84, 6.52, 6.22], [0.74, 3.26, 5.31], [1.48, 1.08, 8.84], [6.4, 2.93, 6.23], [1.01, 9.3, 3.28], [2.91, 6.24, 8.6], [7.52, 1.28, 1.06], [5.04, 0.09, 3.57], [3.71, 10.54, 8.74], [7.38, 9.39, 7.25], [3.77, 9.07, 1.45], [3.22, 4.02, 2.7], [6.78, 9.36, 1.41], [6.26, 2.64, 3.24], [6.64, 6.03, 9.31], [10.0, 1.24, 3.23], [5.79, 3.86, 0.66], [4.12, 6.77, 0.0], [5.68, 4.93, 4.33], [2.08, 6.85, 2.06], [7.65, 0.74, 4.16], [1.74, 0.4, 0.51]], "Sn": [[1.19, 5.13, 5.79], [9.69, 5.09, 3.04], [7.39, 4.65, 5.4], [5.51, 9.98, 8.06], [5.43, 8.12, 0.72], [8.18, 2.23, 2.7], [4.88, 6.36, 5.51], [1.67, 4.66, 8.97], [5.83, 1.5, 4.86], [4.49, 3.21, 7.06], [8.21, 8.01, 5.88], [6.23, 2.1, 10.41], [0.27, 10.43, 10.04], [2.04, 4.88, 1.39], [7.4, 5.03, 0.16], [4.84, 6.58, 8.81], [0.65, 0.2, 2.3], [8.61, 10.7, 8.25], [3.08, 1.51, 9.96]], "Zn": [[9.45, 5.38, 8.15], [2.42, 7.78, 0.27], [10.39, 7.02, 0.11], [0.99, 9.42, 5.27], [2.99, 0.49, 4.88], [6.81, 7.03, 3.22], [5.12, 3.99, 2.53], [5.04, 9.26, 4.91], [8.25, 10.31, 0.52], [1.1, 2.13, 7.15], [0.36, 7.57, 3.02], [2.14, 10.37, 7.6], [6.86, 10.12, 3.09], [3.92, 0.2, 1.99], [1.77, 2.92, 3.6], [9.32, 0.15, 4.97], [0.02, 8.04, 8.06], [9.44, 2.81, 9.44], [3.09, 8.19, 3.2], [2.72, 7.39, 7.03], [9.63, 2.79, 5.94], [7.86, 7.58, 9.14]]}}, "density": {"method": "The volume that VASP's r²SCAN+rVV10 gave after the learned potential's quench.", "known_error": "It was 4% from the measured density (root mean square) in 45 oxide glasses and dense films.", "g_per_cm3": 6.15}, "thermal_conductivity": {"method": "Calculated by the harmonic theory of Allen and Feldman, in r²SCAN+rVV10 without spin, by our plane-wave PAW DFT code. That relaxed the cell's atoms again at its volume, to 0.003 eV/Å, and found its force constants by perturbation theory, at 500 eV and Γ. They were interpolated to 4×4×4 wavevectors, with the long-ranged forces of the Born charges. A mode's diffusivity sums its couplings to the others by the heat flux, and we gave that sum's delta function a Gaussian's standard deviation of 0.99 meV, which is four spacings of the lower half of the modes. The modes have Bose–Einstein statistics, and the structure is frozen at every temperature. Anharmonicity, the long free paths of sound waves, any electrons' heat and a film's interfaces are left out.", "known_error": "It usually reads low, and it failed its check on films. For about 55 bulk oxide glasses at room temperature, it gave a median 0.8 of the measured value, and 0.65 to 1.1 for eight in ten. About a quarter of those were measured as diffusivities, which we multiplied by our own heat capacities. For 19 oxide and nitride films the median was 0.8 too, but that range was 0.5 to 1.6, and it predicted the changes between one laboratory's films no better than assuming none. In–Zn and In–Ga–Zn oxides read 0.45 to 0.75, and no oxide of Hf or Zr could be checked. Other temperatures are nearly unchecked, and the cold values can be much lower still, as Si₃N₄'s was at 100 K.", "at_300_k_w_per_m_k": 0.815, "along_x_y_and_z_at_300_k_w_per_m_k": [0.881, 0.784, 0.779], "by_temperature_w_per_m_k": {"100 K": 0.456, "150 K": 0.601, "200 K": 0.699, "250 K": 0.767, "300 K": 0.815, "400 K": 0.872, "500 K": 0.904, "600 K": 0.922}}, "dielectric_response": {"method": "Perturbation theory in r²SCAN+rVV10 by our DFT code, on a shifted 2×2×2 mesh, with the ions' part from the harmonic modes at Γ. One soft mode can dominate that part in a cell.", "known_error": "These weren't themselves checked against measurements. In 356 oxide cells both constants were a median 2% above those of a method in VASP, whose static constant erred by about 25% against measured oxides. That one was 1.6 to 1.8 times too high for five of nine films with much La or Zr, and only 0.4 to 0.6 of the four highest measured constants, those of Nb₂O₅, SrTa₂O₆, LaLuO₃ and a bismuth borate.", "electronic_dielectric_constant": 4.3, "static_dielectric_constant": 15.4, "mean_born_charges_e": {"O": -2.06, "Sn": 4.0, "Zn": 2.18}}, "run_times": ["r²SCAN+rVV10 relaxation, perturbation theory with a field and Allen–Feldman sums in our DFT code (101 atoms): 531 s on 16 vCPUs (AMD EPYC)."]}